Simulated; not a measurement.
{"material": "amorphous Ta₀.₉Hf₀.₁O₂.₄₅ on Ge", "family": "amorphous insulators on silicon, germanium and other cubic channels", "design": {"channel": "Ge", "host": "Ta", "guest": "Hf", "share": 0.1, "nitrogen": 0}, "what": "one periodic stack of amorphous Ta₀.₉Hf₀.₁O₂.₄₅ and Ge(001), with two interfaces", "formula": "Hf3Ta30Ge88O97", "method": "A stack is periodic, with two abrupt interfaces on Ge(001), and has no native oxide, interlayer, hydrogen or fixed charge. The insulator has just enough extra anions to take the electrons of the faces' cut bonds. The insulator was melted and quenched between the faces by the learned potential PET-MAD, with every mass set to 25 u, under restraints that keep the channel whole, its back bonds free of anions, the anions apart and the film unpolarised. Then r²SCAN relaxed it for up to about eight steps at one k-point, with the channel's inner planes held, and lined up the two sides by the potentials at their atoms. The insulator's edges are medians over 6 cells of the glass alone, which PET-MAD quenched and r²SCAN relaxed. They are from PBE0 with 1/ε∞ of exact exchange, in one snapshot of PET-MAD's zero-point and 300 K vibrations. The channel's edges are HSE06's at r²SCAN's lattice, with the valence edge raised as spin–orbit coupling raises r²SCAN's. The code is our DFT code, but for the channel's lattice and spin–orbit shift and the glass's ε∞, which are VASP's.", "check_against_measurements": {"summary": "This method failed its check, against internal photoemission from one group on 12 channels and photoemission from seven groups on silicon. Between channels, a change in the insulator's conduction edge over the channel's valence edge was 0.68 eV off (root mean square), where 0.5 was allowed and predicting no change gives 0.70. A change of insulator was 0.69 eV off for electrons, against 0.64, and 0.87 for holes, against 0.92. Without silica, both were about twice as far off as predicting no change. Against internal photoemission, the conduction edges of insulators other than silica lay 0.5 eV too low on silicon, on average, and 0.5 eV too high on germanium. Barriers for holes were 0.7 eV too high on average, and Al₂O₃'s and HfO₂'s on silicon 0.9 to 2.3 eV too high. Nine of the alloy channels weren't compared, SiGe among them. The channel's gap, which the barrier for electrons subtracts, is unchecked, as are the density, the permittivity and the bonds.", "properties": {}}, "caveats": ["The potential feels no long-range field, and it sets where the ions near the interface end up, and so the interface's dipole. Melting eight pairs again in r²SCAN moved their mean barriers by up to 0.7 eV, and the standard errors leave that out.", "A stack has a gap if r²SCAN gives it over 0.3 eV at its one k-point. The others are averaged in, and the mean is unsound if they are the majority.", "By our own rule, a cell is partly crystallised if its cations' strongest Bragg peak is over half a perfect crystal's. Glassy ones have 0.15 to 0.4 of it, and some lie between.", "The hybrid's gaps of these glasses can miss those of real films by about 2 eV either way. Silica's is 9.9 eV against a measured 8.9 (Afanas'ev and Stesmans, 2000)."], "this_stack": {"electron_barrier_ev": 1.722, "hole_barrier_ev": 3.28, "r2scan_gap_at_one_k_point_ev": 0.836}, "mean_of_all_stacks": {"electron_barrier_ev": 1.571, "hole_barrier_ev": 3.436, "percent_with_a_gap": 100.0}, "partly_crystallised": false, "strongest_bragg_peak_of_the_cations": 0.241, "mean_atom_of_the_channel_faces": {"bonds_to_insulator_anions": 2.125, "bonds_to_insulator_cations": 0.0, "bonds_along_the_face": 0.0, "share_with_under_four_bonds": 0.0}, "largest_force_left_ev_angstrom": 0.149, "quench_ps": 14.1, "structure_from_learned_potential": {"lattice_angstrom": [[11.361, 0.0, 0.0], [0.0, 11.361, 0.0], [0.0, 0.0, 31.467]], "sites_fractional": [["Ge", 0.9888, 0.9836, 0.4591], ["Ge", 0.2787, 0.2718, 0.4532], ["Ge", 0.0353, 0.529, 0.4473], ["Ge", 0.2558, 0.7343, 0.4535], ["Ge", 0.4732, 0.9705, 0.4528], ["Ge", 0.7554, 0.2585, 0.4538], ["Ge", 0.4787, 0.4846, 0.4452], ["Ge", 0.7716, 0.7784, 0.4573], ["Ge", 0.1339, 0.3749, 0.4062], ["Ge", 0.3771, 0.1237, 0.4081], ["Ge", 0.1315, 0.8765, 0.4113], ["Ge", 0.3741, 0.6261, 0.4016], ["Ge", 0.6314, 0.3789, 0.4061], ["Ge", 0.8808, 0.1221, 0.4107], ["Ge", 0.6276, 0.8747, 0.4091], ["Ge", 0.8735, 0.6297, 0.4102], ["Ge", 0.0009, 0.2498, 0.3635], ["Ge", 0.2485, 0.0025, 0.363], ["Ge", 0.002, 0.7541, 0.3641], ["Ge", 0.2501, 0.4996, 0.3591], ["Ge", 0.5037, 0.249, 0.3626], ["Ge", 0.7501, 0.0034, 0.3634], ["Ge", 0.5049, 0.7527, 0.3615], ["Ge", 0.7529, 0.5061, 0.3623], ["Ge", 0.125, 0.125, 0.3159], ["Ge", 0.375, 0.375, 0.3159], ["Ge", 0.125, 0.625, 0.3159], ["Ge", 0.375, 0.875, 0.3159], ["Ge", 0.625, 0.125, 0.3159], ["Ge", 0.875, 0.375, 0.3159], ["Ge", 0.625, 0.625, 0.3159], ["Ge", 0.875, 0.875, 0.3159], ["Ge", 0.0, 0.0, 0.2708], ["Ge", 0.25, 0.25, 0.2708], ["Ge", 0.0, 0.5, 0.2708], ["Ge", 0.25, 0.75, 0.2708], ["Ge", 0.5, 0.0, 0.2708], ["Ge", 0.75, 0.25, 0.2708], ["Ge", 0.5, 0.5, 0.2708], ["Ge", 0.75, 0.75, 0.2708], ["Ge", 0.125, 0.375, 0.2256], ["Ge", 0.375, 0.125, 0.2256], ["Ge", 0.125, 0.875, 0.2256], ["Ge", 0.375, 0.625, 0.2256], ["Ge", 0.625, 0.375, 0.2256], ["Ge", 0.875, 0.125, 0.2256], ["Ge", 0.625, 0.875, 0.2256], ["Ge", 0.875, 0.625, 0.2256], ["Ge", 0.0, 0.25, 0.1805], ["Ge", 0.25, 0.0, 0.1805], ["Ge", 0.0, 0.75, 0.1805], ["Ge", 0.25, 0.5, 0.1805], ["Ge", 0.5, 0.25, 0.1805], ["Ge", 0.75, 0.0, 0.1805], ["Ge", 0.5, 0.75, 0.1805], ["Ge", 0.75, 0.5, 0.1805], ["Ge", 0.125, 0.125, 0.1354], ["Ge", 0.375, 0.375, 0.1354], ["Ge", 0.125, 0.625, 0.1354], ["Ge", 0.375, 0.875, 0.1354], ["Ge", 0.625, 0.125, 0.1354], ["Ge", 0.875, 0.375, 0.1354], ["Ge", 0.625, 0.625, 0.1354], ["Ge", 0.875, 0.875, 0.1354], ["Ge", 0.0022, 0.9999, 0.0882], ["Ge", 0.2542, 0.2456, 0.0915], ["Ge", 0.0001, 0.4997, 0.0905], ["Ge", 0.2496, 0.7513, 0.0886], ["Ge", 0.5041, 0.9975, 0.0884], ["Ge", 0.7467, 0.2529, 0.0889], ["Ge", 0.4934, 0.5056, 0.0919], ["Ge", 0.7513, 0.75, 0.0918], ["Ge", 0.1217, 0.3662, 0.0492], ["Ge", 0.385, 0.13, 0.0451], ["Ge", 0.1373, 0.8812, 0.0418], ["Ge", 0.368, 0.6204, 0.0439], ["Ge", 0.6237, 0.3916, 0.0486], ["Ge", 0.8698, 0.1241, 0.0441], ["Ge", 0.6312, 0.8683, 0.0444], ["Ge", 0.8792, 0.6314, 0.048], ["Ge", 0.0136, 0.232, 0.0019], ["Ge", 0.2459, 0.0324, 0.9976], ["Ge", 0.9925, 0.764, 0.0024], ["Ge", 0.2563, 0.4671, 0.0025], ["Ge", 0.4885, 0.2834, 0.0038], ["Ge", 0.7798, 0.9706, 0.9994], ["Ge", 0.5186, 0.725, 0.0026], ["Ge", 0.747, 0.5176, 0.0026], ["O", 0.3177, 0.1377, 0.8295], ["Ta", 0.7247, 0.6564, 0.5581], ["Ta", 0.4163, 0.6085, 0.5365], ["O", 0.2889, 0.6532, 0.5028], ["Ta", 0.8422, 0.4673, 0.6316], ["Ta", 0.5061, 0.435, 0.7913], ["O", 0.4916, 0.0759, 0.7734], ["O", 0.7188, 0.0998, 0.5703], ["O", 0.1924, 0.8132, 0.7263], ["Ta", 0.7796, 0.9287, 0.898], ["O", 0.9425, 0.3294, 0.6496], ["O", 0.0225, 0.0988, 0.8009], ["O", 0.7522, 0.2508, 0.9014], ["O", 0.7036, 0.7452, 0.5059], ["O", 0.5688, 0.2553, 0.9573], ["O", 0.9162, 0.8216, 0.8851], ["O", 0.31, 0.0315, 0.9478], ["O", 0.0696, 0.6464, 0.8681], ["O", 0.2417, 0.2379, 0.9127], ["Ta", 0.026, 0.9831, 0.8411], ["Ta", 0.8301, 0.3843, 0.9261], ["O", 0.4356, 0.8596, 0.8009], ["Ta", 0.3385, 0.1571, 0.767], ["Ta", 0.7917, 0.772, 0.7416], ["O", 0.4171, 0.3097, 0.7686], ["O", 0.9861, 0.3254, 0.7393], ["O", 0.4558, 0.8155, 0.9625], ["O", 0.337, 0.6028, 0.9336], ["O", 0.2378, 0.9817, 0.5491], ["O", 0.4945, 0.5454, 0.666], ["O", 0.7175, 0.7861, 0.9252], ["O", 0.6042, 0.3121, 0.8261], ["O", 0.3796, 0.383, 0.4694], ["O", 0.8075, 0.6844, 0.7905], ["Ta", 0.5779, 0.9593, 0.8027], ["O", 0.5681, 0.3174, 0.5681], ["Ta", 0.9214, 0.7138, 0.8374], ["O", 0.9465, 0.7348, 0.7208], ["O", 0.9335, 0.8614, 0.8081], ["O", 0.0466, 0.6762, 0.9603], ["Ta", 0.6456, 0.9719, 0.5985], ["O", 0.8751, 0.8849, 0.4755], ["O", 0.7399, 0.0166, 0.9472], ["O", 0.4488, 0.3896, 0.8975], ["Hf", 0.512, 0.4425, 0.6121], ["O", 0.7937, 0.6323, 0.8666], ["O", 0.7981, 0.3514, 0.5812], ["Ta", 0.6986, 0.2506, 0.5455], ["O", 0.4877, 0.9778, 0.591], ["O", 0.0339, 0.4682, 0.4987], ["O", 0.3452, 0.4856, 0.8195], ["O", 0.1594, 0.867, 0.8216], ["O", 0.2989, 0.6791, 0.8624], ["O", 0.2066, 0.4796, 0.8811], ["O", 0.2443, 0.664, 0.7783], ["O", 0.8324, 0.9296, 0.7223], ["Ta", 0.0301, 0.4025, 0.6911], ["O", 0.2392, 0.2152, 0.5026], ["Ta", 0.7914, 0.0624, 0.6914], ["O", 0.0337, 0.6419, 0.7931], ["O", 0.9956, 0.2769, 0.9473], ["O", 0.6633, 0.0059, 0.6563], ["O", 0.4832, 0.1502, 0.8877], ["Hf", 0.1459, 0.1339, 0.5446], ["Ta", 0.7208, 0.2456, 0.7843], ["O", 0.1097, 0.6632, 0.4527], ["O", 0.3847, 0.9282, 0.8806], ["O", 0.9028, 0.5202, 0.6842], ["Ta", 0.4098, 0.5371, 0.8755], ["O", 0.6473, 0.3973, 0.7511], ["O", 0.123, 0.5501, 0.7051], ["O", 0.6991, 0.6671, 0.708], ["O", 0.8931, 0.0357, 0.874], ["Ta", 0.1152, 0.3417, 0.9064], ["O", 0.3729, 0.4981, 0.5776], ["Ta", 0.5801, 0.279, 0.8975], ["O", 0.2203, 0.7908, 0.9296], ["Ta", 0.1795, 0.5666, 0.8232], ["Ta", 0.1653, 0.6306, 0.9214], ["O", 0.1499, 0.0308, 0.8781], ["Ta", 0.2876, 0.2332, 0.6533], ["Ta", 0.9441, 0.406, 0.5431], ["O", 0.8098, 0.5618, 0.9496], ["O", 0.5208, 0.5611, 0.492], ["O", 0.0296, 0.0539, 0.5058], ["O", 0.6471, 0.2006, 0.49], ["O", 0.0731, 0.27, 0.856], ["O", 0.5047, 0.0111, 0.5056], ["O", 0.8218, 0.32, 0.5029], ["O", 0.792, 0.6206, 0.6129], ["O", 0.9617, 0.4382, 0.8966], ["O", 0.7026, 0.8266, 0.5854], ["Ta", 0.6854, 0.6292, 0.9113], ["O", 0.909, 0.09, 0.6579], ["O", 0.6171, 0.6194, 0.9779], ["O", 0.6571, 0.8629, 0.7664], ["O", 0.6711, 0.4481, 0.9083], ["O", 0.1586, 0.4763, 0.9568], ["O", 0.3678, 0.3697, 0.9858], ["O", 0.8944, 0.8729, 0.9818], ["O", 0.3281, 0.1519, 0.7027], ["O", 0.2207, 0.1636, 0.6063], ["O", 0.5471, 0.5329, 0.8393], ["Ta", 0.3781, 0.788, 0.91], ["O", 0.108, 0.4338, 0.8026], ["O", 0.8643, 0.285, 0.8057], ["O", 0.4352, 0.7558, 0.5604], ["O", 0.5171, 0.6739, 0.8963], ["O", 0.6796, 0.4314, 0.6551], ["O", 0.7546, 0.1937, 0.7268], ["O", 0.82, 0.5489, 0.5323], ["O", 0.1179, 0.1192, 0.9932], ["O", 0.3693, 0.8569, 0.4744], ["O", 0.1807, 0.3439, 0.6725], ["O", 0.1853, 0.2329, 0.7682], ["Hf", 0.3896, 0.9168, 0.5397], ["O", 0.5009, 0.5567, 0.7496], ["Ta", 0.0445, 0.2716, 0.7948], ["Ta", 0.2749, 0.8492, 0.7816], ["Ta", 0.0967, 0.683, 0.7365], ["O", 0.5852, 0.5748, 0.5714], ["O", 0.4249, 0.3103, 0.6394], ["O", 0.6547, 0.9296, 0.8586], ["O", 0.6981, 0.0931, 0.8031], ["Ta", 0.3108, 0.0907, 0.8876], ["O", 0.2707, 0.9999, 0.7618], ["Ta", 0.6125, 0.5249, 0.7049], ["O", 0.8192, 0.3725, 0.9867], ["O", 0.9771, 0.491, 0.5927], ["O", 0.027, 0.2695, 0.5544]]}, "structure_after_r2scan": {"lattice_angstrom": [[11.361, 0.0, 0.0], [0.0, 11.361, 0.0], [0.0, 0.0, 31.467]], "sites_fractional": [["Ge", 0.9855, 0.9801, 0.4564], ["Ge", 0.2781, 0.2701, 0.4495], ["Ge", 0.037, 0.5273, 0.447], ["Ge", 0.2581, 0.7355, 0.4515], ["Ge", 0.4786, 0.9709, 0.4492], ["Ge", 0.7528, 0.2644, 0.4498], ["Ge", 0.4781, 0.4827, 0.4416], ["Ge", 0.77, 0.7743, 0.4539], ["Ge", 0.1316, 0.3737, 0.4055], ["Ge", 0.3785, 0.1223, 0.4066], ["Ge", 0.1317, 0.8764, 0.4113], ["Ge", 0.3735, 0.6262, 0.4004], ["Ge", 0.6325, 0.383, 0.4029], ["Ge", 0.878, 0.1221, 0.4103], ["Ge", 0.6287, 0.8726, 0.4068], ["Ge", 0.8757, 0.6271, 0.4099], ["Ge", 0.9995, 0.2493, 0.3625], ["Ge", 0.2482, 0.0014, 0.362], ["Ge", 0.0031, 0.7535, 0.3636], ["Ge", 0.2487, 0.4984, 0.3585], ["Ge", 0.5039, 0.2488, 0.3613], ["Ge", 0.7501, 0.0031, 0.3619], ["Ge", 0.5042, 0.7515, 0.3599], ["Ge", 0.7558, 0.5087, 0.3603], ["Ge", 0.125, 0.125, 0.3159], ["Ge", 0.375, 0.375, 0.3159], ["Ge", 0.125, 0.625, 0.3159], ["Ge", 0.375, 0.875, 0.3159], ["Ge", 0.625, 0.125, 0.3159], ["Ge", 0.875, 0.375, 0.3159], ["Ge", 0.625, 0.625, 0.3159], ["Ge", 0.875, 0.875, 0.3159], ["Ge", 0.0, 0.0, 0.2708], ["Ge", 0.25, 0.25, 0.2708], ["Ge", 0.0, 0.5, 0.2708], ["Ge", 0.25, 0.75, 0.2708], ["Ge", 0.5, 0.0, 0.2708], ["Ge", 0.75, 0.25, 0.2708], ["Ge", 0.5, 0.5, 0.2708], ["Ge", 0.75, 0.75, 0.2708], ["Ge", 0.125, 0.375, 0.2256], ["Ge", 0.375, 0.125, 0.2256], ["Ge", 0.125, 0.875, 0.2256], ["Ge", 0.375, 0.625, 0.2256], ["Ge", 0.625, 0.375, 0.2256], ["Ge", 0.875, 0.125, 0.2256], ["Ge", 0.625, 0.875, 0.2256], ["Ge", 0.875, 0.625, 0.2256], ["Ge", 0.0, 0.25, 0.1805], ["Ge", 0.25, 0.0, 0.1805], ["Ge", 0.0, 0.75, 0.1805], ["Ge", 0.25, 0.5, 0.1805], ["Ge", 0.5, 0.25, 0.1805], ["Ge", 0.75, 0.0, 0.1805], ["Ge", 0.5, 0.75, 0.1805], ["Ge", 0.75, 0.5, 0.1805], ["Ge", 0.125, 0.125, 0.1354], ["Ge", 0.375, 0.375, 0.1354], ["Ge", 0.125, 0.625, 0.1354], ["Ge", 0.375, 0.875, 0.1354], ["Ge", 0.625, 0.125, 0.1354], ["Ge", 0.875, 0.375, 0.1354], ["Ge", 0.625, 0.625, 0.1354], ["Ge", 0.875, 0.875, 0.1354], ["Ge", 0.0015, 0.9983, 0.0881], ["Ge", 0.2533, 0.2451, 0.0911], ["Ge", 0.0004, 0.499, 0.0909], ["Ge", 0.2486, 0.7508, 0.0886], ["Ge", 0.5038, 0.9971, 0.0885], ["Ge", 0.7459, 0.2517, 0.0889], ["Ge", 0.4923, 0.5051, 0.0916], ["Ge", 0.7511, 0.7491, 0.0914], ["Ge", 0.1183, 0.3635, 0.0484], ["Ge", 0.3798, 0.1245, 0.044], ["Ge", 0.1329, 0.8767, 0.0407], ["Ge", 0.3632, 0.6174, 0.0429], ["Ge", 0.6174, 0.3856, 0.0477], ["Ge", 0.8666, 0.1201, 0.0432], ["Ge", 0.6287, 0.8662, 0.0433], ["Ge", 0.8777, 0.6275, 0.0471], ["Ge", 0.0125, 0.2246, 0.0021], ["Ge", 0.2401, 0.0265, 0.9968], ["Ge", 0.9871, 0.7609, 0.0009], ["Ge", 0.2523, 0.4626, 0.0014], ["Ge", 0.48, 0.2793, 0.0034], ["Ge", 0.7769, 0.9661, 0.9981], ["Ge", 0.5142, 0.7217, 0.0027], ["Ge", 0.7492, 0.5051, 0.0041], ["O", 0.305, 0.1165, 0.8282], ["Ta", 0.7256, 0.6533, 0.5552], ["Ta", 0.4214, 0.6091, 0.5336], ["O", 0.2934, 0.6576, 0.501], ["Ta", 0.8286, 0.4577, 0.6298], ["Ta", 0.4918, 0.4202, 0.7895], ["O", 0.4708, 0.0519, 0.7692], ["O", 0.7315, 0.0977, 0.5552], ["O", 0.1818, 0.791, 0.7233], ["Ta", 0.7669, 0.9236, 0.8961], ["O", 0.9109, 0.307, 0.6514], ["O", 0.0047, 0.0771, 0.8018], ["O", 0.7416, 0.2429, 0.9007], ["O", 0.6984, 0.7348, 0.5014], ["O", 0.5589, 0.249, 0.9563], ["O", 0.9113, 0.8229, 0.8754], ["O", 0.3017, 0.0166, 0.9462], ["O", 0.056, 0.6317, 0.8662], ["O", 0.2332, 0.2253, 0.9106], ["Ta", 0.0137, 0.9646, 0.8447], ["Ta", 0.8222, 0.3743, 0.9262], ["O", 0.4122, 0.8423, 0.798], ["Ta", 0.3224, 0.1393, 0.7645], ["Ta", 0.7878, 0.7632, 0.7482], ["O", 0.4026, 0.2902, 0.7703], ["O", 0.9704, 0.3126, 0.7412], ["O", 0.4479, 0.8073, 0.9614], ["O", 0.3275, 0.5948, 0.9316], ["O", 0.2573, 0.9854, 0.545], ["O", 0.4946, 0.5515, 0.6621], ["O", 0.7176, 0.7781, 0.9243], ["O", 0.5915, 0.3027, 0.8267], ["O", 0.3782, 0.3818, 0.465], ["O", 0.793, 0.6397, 0.7896], ["Ta", 0.5556, 0.943, 0.8032], ["O", 0.5613, 0.307, 0.5695], ["Ta", 0.903, 0.6915, 0.833], ["O", 0.9337, 0.7208, 0.7201], ["O", 0.886, 0.8314, 0.7978], ["O", 0.0346, 0.6712, 0.9578], ["Ta", 0.6785, 0.9729, 0.59], ["O", 0.8733, 0.8799, 0.4727], ["O", 0.7292, 0.0086, 0.9461], ["O", 0.4395, 0.3833, 0.8963], ["Hf", 0.5034, 0.4403, 0.6105], ["O", 0.785, 0.6228, 0.8688], ["O", 0.7912, 0.3496, 0.5765], ["Ta", 0.6891, 0.253, 0.5404], ["O", 0.5186, 0.9755, 0.5879], ["O", 0.0356, 0.4657, 0.4986], ["O", 0.3312, 0.4727, 0.8185], ["O", 0.1248, 0.8462, 0.8172], ["O", 0.2851, 0.6666, 0.8612], ["O", 0.1944, 0.4665, 0.8805], ["O", 0.2261, 0.6466, 0.7771], ["O", 0.8044, 0.9166, 0.7205], ["Ta", 0.0087, 0.3795, 0.6905], ["O", 0.237, 0.2146, 0.499], ["Ta", 0.8189, 0.0615, 0.6942], ["O", 0.0182, 0.6197, 0.7908], ["O", 0.9882, 0.2688, 0.9472], ["O", 0.734, 0.0283, 0.642], ["O", 0.4705, 0.1433, 0.887], ["Hf", 0.1501, 0.127, 0.5407], ["Ta", 0.7059, 0.2326, 0.7845], ["O", 0.1125, 0.6613, 0.4503], ["O", 0.3757, 0.9158, 0.8779], ["O", 0.8908, 0.5056, 0.6824], ["Ta", 0.3996, 0.5292, 0.8733], ["O", 0.6345, 0.3826, 0.7512], ["O", 0.106, 0.5277, 0.7036], ["O", 0.6894, 0.6545, 0.7125], ["O", 0.8774, 0.0327, 0.8735], ["Ta", 0.1058, 0.3285, 0.9057], ["O", 0.3711, 0.5022, 0.5749], ["Ta", 0.5714, 0.2739, 0.897], ["O", 0.2104, 0.7806, 0.9282], ["Ta", 0.1637, 0.5482, 0.8224], ["Ta", 0.1536, 0.6206, 0.9197], ["O", 0.1353, 0.0157, 0.8775], ["Ta", 0.2758, 0.2242, 0.6519], ["Ta", 0.9435, 0.3983, 0.5417], ["O", 0.8021, 0.5491, 0.9501], ["O", 0.5209, 0.5555, 0.4889], ["O", 0.0359, 0.0418, 0.5038], ["O", 0.6328, 0.2222, 0.4842], ["O", 0.0611, 0.2526, 0.8563], ["O", 0.5194, 0.0133, 0.5012], ["O", 0.8203, 0.3207, 0.4993], ["O", 0.7831, 0.6105, 0.6116], ["O", 0.9511, 0.4253, 0.895], ["O", 0.7332, 0.8252, 0.5779], ["Ta", 0.6752, 0.6218, 0.9141], ["O", 0.9689, 0.0859, 0.6882], ["O", 0.6098, 0.6162, 0.9769], ["O", 0.6415, 0.8426, 0.7712], ["O", 0.6624, 0.4399, 0.9075], ["O", 0.1509, 0.4695, 0.9559], ["O", 0.3621, 0.3656, 0.9835], ["O", 0.8917, 0.8708, 0.979], ["O", 0.3203, 0.1418, 0.701], ["O", 0.2178, 0.1546, 0.6038], ["O", 0.5328, 0.525, 0.8357], ["Ta", 0.3685, 0.7782, 0.9102], ["O", 0.0962, 0.4131, 0.8031], ["O", 0.8501, 0.2648, 0.807], ["O", 0.4525, 0.7566, 0.5559], ["O", 0.5089, 0.6642, 0.895], ["O", 0.6676, 0.4204, 0.6536], ["O", 0.7483, 0.1812, 0.728], ["O", 0.8293, 0.5525, 0.5311], ["O", 0.1159, 0.1159, 0.9884], ["O", 0.3776, 0.8595, 0.4719], ["O", 0.1571, 0.3231, 0.6695], ["O", 0.1685, 0.2123, 0.7674], ["Hf", 0.4096, 0.9201, 0.5374], ["O", 0.4806, 0.5342, 0.7456], ["Ta", 0.0285, 0.2484, 0.7957], ["Ta", 0.252, 0.833, 0.7792], ["Ta", 0.0825, 0.6621, 0.7341], ["O", 0.5875, 0.5651, 0.5676], ["O", 0.4035, 0.3175, 0.6387], ["O", 0.6377, 0.9214, 0.8592], ["O", 0.6707, 0.0811, 0.8021], ["Ta", 0.308, 0.0806, 0.8866], ["O", 0.2477, 0.9835, 0.7599], ["Ta", 0.603, 0.5177, 0.7039], ["O", 0.8147, 0.3606, 0.9869], ["O", 0.9715, 0.473, 0.5943], ["O", 0.0263, 0.2611, 0.5508]]}, "definitions": "The barrier for holes is the channel's valence edge less the insulator's, and that for electrons is the insulator's conduction edge less the channel's. By our own rule, the glass's valence edge passes over one filled level for every 20 anions, which in oxides usually puts it 0.2 to 0.7 eV under the highest, and with nitrogen can put it further. Its conduction edge passes over up to as many empty levels that are spread over fewer than ten atoms.", "run_times": ["r²SCAN and HSE06 on the channel's crystal in our DFT code (8 atoms): 44 s on 16 vCPUs (Intel Xeon).", "melt, quench and vibrations of the glass with PET-MAD, 6 runs (100 atoms): 1,590 to 1,985 s each on 4 vCPUs (AMD EPYC).", "r²SCAN relaxation of the glass in our DFT code, 6 runs (100 atoms): 165 to 435 s each on 16 vCPUs (AMD EPYC, Intel Xeon).", "levels of the glass in our DFT code, once with HSE06 and twice with dielectric-dependent PBE0, 6 runs (100 atoms): 236 to 501 s each on 16 vCPUs (AMD EPYC).", "melt and quench of the insulator on the channel with PET-MAD, 10 runs (218 atoms): 527 to 1,132 s each on 16 vCPUs (AMD EPYC, Intel Xeon).", "r²SCAN relaxation of the stack in our DFT code, 10 runs (218 atoms): 259 to 676 s each on 16 vCPUs (AMD EPYC, Intel Xeon)."]}